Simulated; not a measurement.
{"formula": "Dy4GaSbS9", "space_group": "Aea2", "property": "relaxed structure and ground state", "method": {"name": "PBE", "program": "VASP 6.6.1", "in_general": "The crystal is relaxed with density functional theory in VASP, a plane-wave PAW code, using PBE, a GGA functional, with spin. DFT starts from a learned potential's guess (PET-MAD or PET-OMat) where that lies near the starting structure, and from the starting structure too where the guess goes far. A few collinear magnetic orders are tried wherever a moment survives, and the relaxation keeps the starting symmetry unless such an order lowers it. All this is at 0 K, for perfectly ordered crystals, without zero-point energy, spin–orbit coupling, a Hubbard U or long-range dispersion forces. VASP gives the energies, forces and stresses, and our own optimiser moves the atoms and the cell, with the stress corrected for the finite cutoff.", "caveats": ["Holding 4f in the core can leave false steps in formation energy against La and Lu, which keep it in the valence. We haven't measured them in PBE. A frozen 4f shell overstates the lanthanides' contraction. In our r²SCAN tests against measured cells, insulators' volumes were typically 2% too large with Pr or Nd and 1 to 2% too small with Dy to Tm, against 0.5% too large with Y, La or Lu.", "Our PAW files hold the 4f electrons of Dy in the core, as those of a trivalent ion, so its 4f moments and levels are left out unless a method treats that shell by name."]}, "notes": ["Dy is calculated as trivalent, with its 4f electrons held in the core, so their moment and levels are left out.", "Holding 4f in the core can leave false steps in formation energy against La and Lu, which keep it in the valence. We haven't measured them in PBE. A frozen 4f shell overstates the lanthanides' contraction. In our r²SCAN tests against measured cells, insulators' volumes were typically 2% too large with Pr or Nd and 1 to 2% too small with Dy to Tm, against 0.5% too large with Y, La or Lu."], "values": {"volume_Å3_per_atom": 22.21, "density_g_per_cm3": 5.63, "formation_energy_eV_per_atom": -1.55, "band_gap_eV": 2.21, "least_direct_gap_eV": 2.27, "magnetic_order_without_4f_moments": "none"}, "structure": {"cell": {"a": 13.537, "b": 13.873, "c": 14.194}, "sites": [["Dy", "8b", 0.0992, 0.1718, 0], ["Dy", "8b", 0.1043, 0.1089, 0.4549], ["Dy", "8b", 0.1876, 0.1649, 0.72], ["Dy", "8b", 0.1886, 0.3902, 0.4925], ["Ga", "8b", 0.0901, 0.3939, 0.2279], ["Sb", "8b", 0.1133, 0.4178, 0.7654], ["S", "4a", 0, 0, 0.007], ["S", "4a", 0, 0, 0.634], ["S", "8b", 0.0159, 0.1945, 0.8196], ["S", "8b", 0.07, 0.2546, 0.5757], ["S", "8b", 0.0829, 0.094, 0.2594], ["S", "8b", 0.0994, 0.4085, 0.9393], ["S", "8b", 0.1895, 0.2997, 0.1327], ["S", "8b", 0.1972, 0.4862, 0.3172], ["S", "8b", 0.2442, 0.232, 0.3881], ["S", "8b", 0.2455, 0.0578, 0.072]], "relaxed_in": "PBE", "starting_structure": "a measured one from the Crystallography Open Database", "before_relaxation": {"space_group": "Aea2", "cell": {"a": 13.476, "b": 13.81, "c": 14.011}, "sites": [["Dy", "8b", 0.1007, 0.1714, 0], ["Dy", "8b", 0.1037, 0.1111, 0.448], ["Dy", "8b", 0.183, 0.1655, 0.717], ["Dy", "8b", 0.1869, 0.3905, 0.4901], ["Ga", "8b", 0.0917, 0.3945, 0.2268], ["Sb", "8b", 0.113, 0.4199, 0.7597], ["S", "4a", 0, 0, 0.0085], ["S", "4a", 0, 0, 0.6344], ["S", "8b", 0.0104, 0.1956, 0.8212], ["S", "8b", 0.0681, 0.2534, 0.5738], ["S", "8b", 0.0818, 0.0944, 0.2499], ["S", "8b", 0.0991, 0.4103, 0.9335], ["S", "8b", 0.1902, 0.301, 0.1311], ["S", "8b", 0.1966, 0.4888, 0.3156], ["S", "8b", 0.2453, 0.2338, 0.3845], ["S", "8b", 0.2485, 0.0574, 0.0693]]}}, "measured": ["Measured at an unlisted temperature: a = 13.476 Å, b = 13.810 Å and c = 14.011 Å (Chen et al., Journal of the American Chemical Society, 2011; COD 4105843). The relaxed volume is 2.2% larger. In the measured cell, the relaxed fractional coordinates put every atom within 0.10 Å of its measured place."], "notes_on_the_results": {"notes": ["Relaxed Dy₄GaSbS₉: space group Aea2, 60 atoms in the primitive cell, 22.21 Å³ per atom, 5.63 g/cm³", "Neighbours: Dy1 has 7 S (6 at 2.73 to 2.86 and 1 at 3.40 Å) [2 more S at 3.84 to 3.89 Å]. Dy2 has 7 S (6 at 2.69 to 2.80 and 1 at 3.28 Å) [2 more S at 3.71 to 3.73 Å]. Dy3 has 8 S (6 at 2.72 to 2.88 and 2 at 3.31 to 3.63 Å). Dy4 has 7 S at 2.70 to 2.98 Å. Ga has 4 S (1 at 2.29, 2 at 2.31 and 1 at 2.33 Å) [GaS₄ tetrahedron, angles 106 to 113°]. Sb has 4 S (2 at 2.48, 1 at 2.66 and 1 at 2.83 Å) [SbS₄, all to one side, with angles of 80 to 159°]. S1 has 4 Dy (2 at 2.74 and 2 at 2.98 Å). S2 has 2 Ga at 2.33 Å (110° apart) and 4 Dy (2 at 3.28 and 2 at 3.63 Å). S3 has 1 Ga at 2.29 Å and 2 Dy at 2.75 and 2.82 Å. S4 and S9 have 4 Dy at 2.69 to 2.88 Å. S5 has 2 Sb at 2.48 and 2.66 Å and 2 Dy at 2.80 and 3.31 Å. S6 has 1 Sb at 2.48 Å and 4 Dy (3 at 2.78 to 2.98 and 1 at 3.40 Å). S7 has 1 Ga at 2.31 Å and 3 Dy (1 at 2.79, 1 at 2.86 and 1 at 2.87 Å). S8 has 1 Ga at 2.31 Å, 2 Dy at 2.83 and 2.84 Å and 1 Sb at 2.83 Å. S10 has 4 Dy (1 at 2.70, 1 at 2.72 and 2 at 2.73 Å). The shortest Dy–Sb distance is 3.71 Å, Sb–Sb 3.82 Å, Ga–Ga 3.82 Å, Dy–Ga 3.85 Å and Dy–Dy 3.99 Å.", "Formation energy: −1.550 eV per atom, from hcp Dy (space group P6_3/mmc), α-Ga (space group Cmce), rhombohedral Sb (space group R-3m) and orthorhombic S₈ (space group Fddd).", "Magnetism: no moments survive from a start with parallel spins. Dy's 4f moment is left out, since its 4f electrons are held in the core.", "Band gap (PBE): 2.21 eV, indirect, from a point near k = (0.33, 0, 0) to the zone-boundary point k = (0, 0, 1). The least direct gap is 2.27 eV, at a point near k = (0.25, 0, 0.11). Here k is in the reciprocal axes of the conventional cell."]}, "run_times": {"this_calculation": ["The learned potential PET-OMat, first guess at the structure, which DFT may not use (60 atoms): 9 s on 4 vCPUs (Intel Xeon).", "VASP, PBE single point, 2 runs (60 atoms): 6.1 min (4 k-points, spin-polarised, light settings) and 12 min (3×3×3 k-mesh) on 32 vCPUs (Intel Xeon).", "The learned potential PET-OMat, finite-difference Hessian to precondition DFT's relaxation (60 atoms): 17 s on 4 vCPUs (Intel Xeon).", "VASP, PBE relaxation (60 atoms, 4 k-points, 3 steps): 12 min on 32 vCPUs (Intel Xeon).", "VASP, PBE single point with band energies (60 atoms, 8 k-points, bands at 82 k-points): 76 min on 32 vCPUs (AMD EPYC).", "Together these used 56 vCPU-hours."]}}